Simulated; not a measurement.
{"formula": "LiEuIrH6", "space_group": "F-43m", "property": "magnetic ground state among collinear orders", "method": {"name": "r²SCAN", "program": "dft", "known_error": "On compounds whose moments are Eu's in our tests, it told rightly whether a magnet has a net moment or is an antiferromagnet in 40 of 65, gave a net moment to 25 of the 51 antiferromagnets, and gave moments to all 6 that have no magnetic order. Its competing phases and elements may have used any of our builds. Put on one zero, their energies agreed within 0.13 meV per atom in nine of ten, but about one magnetic run in fifty ended in another state."}, "notes": ["The moments are spins alone, and a site's is that within a sphere whose radius is about 0.4 of its atom's shortest bond.", "The values with spin–orbit coupling rest on a further run, with no atom moved and the spins started along c. All the others leave it out.", "r²SCAN can make the volume of a compound of divalent Eu 5% too small.", "r²SCAN puts europium's filled 4f states too high, so the real gap may be much wider than r²SCAN's."], "caution": "Some of these results are doubtful; see the notes after them.", "values": {"magnetic_order": "ferromagnetic", "kind_of_order_is_decided_in_this_method": true, "net_moment_μB_per_formula_unit": 7.0, "magnetisation_T": 0.87, "site_moments_μB": {"Eu": 6.71}, "with_spin_orbit": {"sizes_of_spin_moments_μB": {"Eu": 6.67}, "net_spin_moment_μB_per_formula_unit": 6.98}, "without_it_on_the_same_k_points": {"sizes_of_spin_moments_μB": {"Eu": 6.71}, "net_spin_moment_μB_per_formula_unit": 7.0}, "list_of_orders": [{"order": "parallel spins", "energy_meV_per_magnetic_atom": 0}, {"order": "spins opposed in half of the Eu–Eu pairs at 5.10 Å and all at 7.21 Å", "energy_meV_per_magnetic_atom": 4.2}, {"order": "spins opposed in 2/3 of the Eu–Eu pairs at 5.10 Å and 1/3 at 7.21 Å", "energy_meV_per_magnetic_atom": 5.6}, {"order": "spins opposed in 2/3 of the Eu–Eu pairs at 5.10 Å and none at 7.21 Å", "energy_meV_per_magnetic_atom": 5.7}]}, "structure": {"cell": {"a": 7.211}, "sites": [["Li", "4a", 0, 0, 0], ["Eu", "4b", 0.5, 0.5, 0.5], ["Ir", "4c", 0.25, 0.25, 0.25], ["H", "24g", 0.018, 0.25, 0.25]], "relaxed_in": "r²SCAN", "starting_structure": "a calculated one, made by putting other elements into a structure from the Materials Project or the Crystallography Open Database and relaxing it with the learned potential PET-OMat"}, "ground_state": {"method": "r²SCAN", "program": "dft", "energy_above_hull_meV_per_atom": 0}, "notes_on_the_results": {"notes": ["By their coarse meshes of k-points, the list's energies can be several meV off.", "This is the lowest state found from four collinear starts. The list's distances and energies, per Eu, are from rougher runs with fewer k-points, on the structure relaxed from parallel spins. With the full k-points, and relaxed only where that promised a gain, the best other state lies 4.2 meV per Eu higher."]}}